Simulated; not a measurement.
{"formula": "MnAl2Te4", "space_group": "I-42m", "property": "magnetic ordering temperature, exchange couplings and magnons", "method": {"name": "r²SCAN+rVV10 fit to collinear orders' energies, with a classical Monte Carlo", "program": "The DFT code and UppASD 6.0.2", "known_error": "On insulators in our tests, it came within a quarter of the measured ordering temperature for 8 of 17, and was mostly too high."}, "notes": ["These values belong to the calculated collinear order, which may well not be the real one, and another order would have others.", "The couplings are from the energies of collinear orders, with the relaxed crystal held. 12 runs were made, in cells of up to 28 atoms. The k-meshes have 12 to 32 points.", "The model leaves out anisotropy, which can hold a collinear order against a small gain.", "The Curie–Weiss temperature is much rougher than an ordering temperature, and can have the wrong sign where couplings compete.", "A coupling's neighbours are the number of such pairs that an atom of its first site has, on average.", "With the same couplings, quantum spins S would have mean-field and Curie–Weiss temperatures (S + 1)/S times as large as these classical ones.", "For Cr, Mn, Fe and Ni, r²SCAN's couplings are about 1.2 to 2.2 times too strong (judging by Alaei et al., arXiv:2504.15764). Classical spins order too low, which partly hides that in the temperature.", "The values leave out spin–orbit coupling.", "The remaining notes are on the crystal's structure and ground state.", "A real form can lie above another if it is made at high pressure or temperature. DFT can also misrank two forms, as r²SCAN puts rutile above anatase, and hcp Co above bcc.", "Without a U, the gap in r²SCAN+rVV10 of a compound with moments on an open d shell can be several times too narrow.", "With spin–orbit coupling a gap in r²SCAN+rVV10 is usually too narrow, so it needn't be nearer the real one than the gap without.", "r²SCAN+rVV10 can choose the wrong magnetic order, or give one to a crystal that really has none."], "caution": "Some of these results are doubtful; see the notes after them.", "structure": {"cell": {"a": 5.929, "c": 12.43}, "sites": [["Mn", "2a", 0, 0, 0], ["Al", "4d", 0, 0.5, 0.25], ["Te", "8i", 0.2305, 0.2305, 0.3784]], "relaxed_in": "r²SCAN+rVV10", "starting_structure": "a calculated one from the Materials Project"}, "values": {"neel_temperature_K": null, "mean_field_temperature_K": null, "curie_weiss_temperature_K": -55, "model_keeps_the_order": false, "magnon_bandwidth_meV": null, "mean_spins_with_what_they_induce_μB": {"Mn": 5.0}, "chief_couplings": [{"pair": "Mn–Mn", "distance_Å": 5.93, "neighbours": 4, "spins": "half opposed", "J_meV": -0.98}, {"pair": "Mn–Mn", "distance_Å": 7.5, "neighbours": 8, "spins": "half opposed", "J_meV": -0.95}, {"pair": "Mn–Mn", "distance_Å": 8.38, "neighbours": 4, "spins": "opposed", "J_meV": -0.67}]}, "ground_state": {"method": "r²SCAN+rVV10", "program": "dft", "energy_above_hull_meV_per_atom": 10, "magnetic_order": "antiferromagnetic"}, "notes_on_the_results": {"notes": ["They are fitted to E = −Σ J e·e over pairs of unit vectors, so a positive J favours parallel spins. There are 3 couplings, out to 8.4 Å, which take in those of longer bonds. The fit misses the energies by 0.07 meV per spin, where those energies span 9.1 meV per spin. One of the orders lies 0.59 meV per spin below the calculated order.", "All of one atom's couplings add up to: Mn +2.68 meV. In such a sum each counts as positive where it favours this order. In the model, parallel spins lie 8.4 meV per spin above this order, with the structure held.", "Cooled in UppASD, the model ends in a spiral or canted state, 0.78 meV per spin below this order. That gain is 36.8% of the cooled state's energy. In that state the Mn–Mn pairs at 7.50 Å that are parallel in this order have a mean cosine of −0.50, and the Mn–Mn pairs at 7.50 Å that are opposed in this order have a mean cosine of −0.34.", "In a classical Monte Carlo (UppASD) the cooled state orders at 7.6 K, against 16 K in mean field. Since that state isn't the collinear order that was calculated, neither of its temperatures is given as a value.", "The remaining notes are on the crystal's structure and ground state.", "The crystal lies 10 meV per atom above another structure of this formula, one built by analogy with a form of MnIn₂Te₄, in space group I-4."]}, "run_times": {"this_property": ["r²SCAN+rVV10 single point, 6 runs (14 atoms, spin-polarised): from 20 s (32 k-points) to 61 s (24 k-points) on 4 vCPUs (AMD EPYC), summing to 3.7 min.", "r²SCAN+rVV10 single point, 6 runs (28 atoms, spin-polarised): from 25 s (16 k-points) to 66 s (15 k-points) on 16 vCPUs, summing to 4.3 min.", "UppASD, classical Heisenberg Monte Carlo temperature scan with the model's ground state (2 spins and 16 couplings per cell, supercells of some thousands of spins): 43 s on 16 vCPUs (AMD EPYC).", "Together these used 95 vCPU-minutes."]}}